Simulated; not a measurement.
{"formula": "C17H12FN3OS2", "space_group": "P-1", "property": "refractive index and optical absorption", "method": {"name": "r²SCAN+rVV10 by independent particles, moved to HSE06's gap, without excitons, local fields, phonons or spin–orbit coupling", "program": "dft", "known_error": "In our tests on three crystals of molecules or rare-gas atoms the refractive index was 6 to 9% too high, partly because their relaxed cells are denser than the measured ones."}, "notes": ["Local fields, which are strong in a molecule or a molecular ion, would lower the index most along its bonds, and can halve the birefringence, though they hardly changed a carbonate's.", "The onsets rest on HSE06's gap, which is too narrow in such crystals, and leave out excitons, which lower a real edge and so take back much of that error, or reverse it. In our two tests, that gap lay 0.3 and 0.4 eV above the measured edge of absorption.", "Coordinates of k are in the reciprocal axes of the conventional cell.", "The remaining notes are on the crystal's structure and ground state.", "In a crystal of molecules, the gap in r²SCAN+rVV10 was typically 35 to 45% narrower than by G₀W₀ in our tests."], "values": {"refractive_index_at_long_wavelengths": 1.88, "electronic_permittivity": 3.54, "refractive_index_at_589_nm": 1.95, "refractive_index_at_589_nm_by_polarisation": {"at 43° from b": 1.73, "at 33° from a": 2.03, "at 45° from c": 2.07}, "birefringence_at_long_wavelengths": 0.286, "birefringence_at_589_nm": 0.348, "abbe_number": 17, "onset_of_direct_absorption_at_1_per_μm_eV": 3.84, "onset_above_band_gap_eV": 0.04, "onset_of_direct_absorption_at_10_per_μm_eV": 3.94, "direct_absorption_at_589_nm_per_μm": 0, "efficiency_of_an_ideal_solar_cell_0.5_μm_thick_by_direct_absorption_percent": 0.2}, "structure": {"cell": {"a": 6.292, "b": 10.696, "c": 11.154, "alpha": 98.54, "beta": 94.7, "gamma": 99.62}, "sites": [["C", "2i", 0.0099, 0.3631, 0.321], ["C", "2i", 0.0422, 0.2804, 0.5072], ["C", "2i", 0.1238, 0.3023, 0.3991], ["C", "2i", 0.1482, 0.6828, 0.4595], ["C", "2i", 0.1825, 0.5976, 0.6483], ["C", "2i", 0.2062, 0.8829, 0.237], ["C", "2i", 0.2244, 0.9805, 0.3366], ["C", "2i", 0.2596, 0.6209, 0.5379], ["C", "2i", 0.2957, 0.525, 0.7247], ["C", "2i", 0.3034, 0.2696, 0.0164], ["C", "2i", 0.362, 0.7555, 0.0709], ["C", "2i", 0.3767, 0.1714, 0.0864], ["C", "2i", 0.3891, 0.8584, 0.1817], ["C", "2i", 0.3913, 0.9682, 0.6742], ["C", "2i", 0.4137, 0.3902, 0.8574], ["C", "2i", 0.4259, 0.0551, 0.3812], ["C", "2i", 0.4092, 0.0665, 0.773], ["H", "2i", 0.0737, 0.3814, 0.2367], ["H", "2i", 0.05, 0.8227, 0.2033], ["H", "2i", 0.0817, 0.9965, 0.3807], ["H", "2i", 0.205, 0.6977, 0.3727], ["H", "2i", 0.2763, 0.2753, 0.3783], ["H", "2i", 0.2161, 0.6843, 0.0698], ["H", "2i", 0.2343, 0.9097, 0.6398], ["H", "2i", 0.2646, 0.0841, 0.8143], ["H", "2i", 0.2805, 0.0763, 0.0493], ["H", "2i", 0.3514, 0.1948, 0.182], ["H", "2i", 0.4034, 0.5862, 0.5107], ["H", "2i", 0.4419, 0.1292, 0.4606], ["O", "2i", 0.1328, 0.3087, 0.0238], ["N", "2i", 0.4439, 0.5786, 0.2172], ["N", "2i", 0.4504, 0.3085, 0.9386], ["N", "2i", 0.4874, 0.4981, 0.7072], ["S", "2i", 0.181, 0.4558, 0.8424], ["S", "2i", 0.3378, 0.8212, 0.9282], ["F", "2i", 0.1568, 0.2233, 0.5843]], "relaxed_in": "r²SCAN+rVV10", "starting_structure": "a measured one from the Crystallography Open Database"}, "ground_state": {"method": "r²SCAN+rVV10", "program": "dft", "energy_above_hull_meV_per_atom": 278, "magnetic_order": "none"}, "notes_on_the_results": {"notes": ["Every transition is moved up by 0.82 eV, which makes the least direct gap 3.81 eV, as in HSE06. That is also its band gap, to within 0.02 eV.", "The transition across r²SCAN+rVV10's least direct gap, at the zone-boundary point k = (0.5, 0, −0.5), is forbidden or nearly so: its Kane energy 2|p|²/m is under 0.01 eV. The first transition at that point whose mean Kane energy is 1 eV or more lies 0.14 eV higher.", "Some polarisation reaches 1 per μm at 3.82 eV, and at 4.57 eV all of them do, a spread of 0.75 eV. The first polarisation lies at 45° from b and the last at 9° from a, 58° apart. In between, the strongest absorption falls back to 0.38 per μm, at 4.46 eV.", "Up to 11 eV, the mean ε₂, smoothed by 0.1 eV, has peaks of 4.3 at 4.1 eV and 5.6 at 6.1 eV.", "The remaining notes are on the crystal's structure and ground state.", "Its volume ends 7% smaller than in the measured structure from which it began. The calculation leaves out thermal and zero-point expansion."]}, "run_times": {"this_property": ["HSE06 single point with band energies (72 atoms, 12 k-points, bands at 5 k-points): 60 s on 32 vCPUs (Intel Xeon).", "r²SCAN+rVV10 single point with independent-particle optics (72 atoms, 32 k-points, 295 bands, k·p interpolation between the k-points): 1.8 min on 16 vCPUs (Intel Xeon).", "r²SCAN+rVV10 single point with independent-particle optics (72 atoms, 32 k-points, 1 k-point for the optics, 101 empty bands): 67 s on 16 vCPUs (Intel Xeon).", "Together these used 78 vCPU-minutes."]}}